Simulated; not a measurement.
{"formula": "ScIn(BO3)2", "space_group": "R-3", "property": "Raman spectrum", "method": {"name": "harmonic modes at Γ, from force constants, Born charges and Raman tensors by perturbation theory in r²SCAN, with Placzek's formula for a powder's areas at 532 nm and 300 K, off resonance", "program": "The DFT code, with our own scripts for the modes, their symmetries and their areas", "known_error": "In our tests on 40 insulators, half of 110 measured Raman lines were met within 1.4%, and nine in ten within 7%; the line of largest area was the one that is measured strongest in 8 of 10 crystals (whose spectra we took from memory), and no efficiency was set against a measured one."}, "notes": ["Strongest means of largest area. Widths aren't calculated, and a narrow line may stand taller.", "Only a few kinds of bond are examined in naming a mode's motion, so it may also stretch others.", "The remaining notes are on the crystal's structure and ground state.", "The gap in r²SCAN is typically 20 to 30% too narrow, by our tests."], "caution": "Some of these results are doubtful; see the notes after them.", "structure": {"cell": {"a": 4.804, "c": 15.387}, "sites": [["Sc", "3a", 0, 0, 0], ["In", "3b", 0, 0, 0.5], ["B", "6c", 0, 0, 0.2503], ["O", "18f", 0.0084, 0.2907, 0.7493]], "relaxed_in": "r²SCAN", "starting_structure": "a calculated one, made by putting other elements into a structure from the Materials Project or the Crystallography Open Database and relaxing it with the learned potential PET-OMat"}, "values": {"lines_allowed_by_symmetry": 8, "strongest_line_cm-1": 376, "strongest_line_percent_of_area": 43, "strongest_line_efficiency_1e-9_per_cm_per_sr": 67, "total_efficiency_1e-9_per_cm_per_sr": 150, "lines": [{"frequency_cm-1": 241, "symmetry": "Eg", "area_percent_of_strongest": 15, "kinetic_energy_and_motion": "O 88%; shifts BO₃ groups"}, {"frequency_cm-1": 306, "symmetry": "Ag", "area_percent_of_strongest": 4, "kinetic_energy_and_motion": "O 86%; shifts BO₃ groups"}, {"frequency_cm-1": 376, "symmetry": "Eg", "area_percent_of_strongest": 100, "kinetic_energy_and_motion": "O 96%; turns BO₃ groups"}, {"frequency_cm-1": 481, "symmetry": "Ag", "area_percent_of_strongest": 18, "kinetic_energy_and_motion": "O 76%, B 24%; turns BO₃ groups"}, {"frequency_cm-1": 637, "symmetry": "Eg", "area_percent_of_strongest": 10, "kinetic_energy_and_motion": "O 92%; bends BO₃ groups"}, {"frequency_cm-1": 746, "symmetry": "Ag", "area_percent_of_strongest": 4, "kinetic_energy_and_motion": "B 62%, O 38%; bends BO₃ groups"}, {"frequency_cm-1": 937, "symmetry": "Ag", "area_percent_of_strongest": 4, "kinetic_energy_and_motion": "O 100%; stretches B–O symmetrically"}, {"frequency_cm-1": 1237, "symmetry": "Eg", "area_percent_of_strongest": 75, "kinetic_energy_and_motion": "B 76%, O 24%; stretches B–O antisymmetrically"}], "optical_modes_by_where_symmetry_allows_them": {"Raman": "4Ag + 4Eg", "infrared": "5Au + 5Eu"}, "mean_electronic_permittivity": 3.54}, "ground_state": {"method": "r²SCAN", "program": "dft", "energy_above_hull_meV_per_atom": 0, "magnetic_order": "none"}, "notes_on_the_results": {"notes": ["The line at 1237 cm⁻¹ is 75% as strong as the strongest, so the calculation's error could make them change places.", "A separate calculation of its harmonic spectrum, by frozen waves, found no imaginary mode at its own wavevectors."]}, "run_times": {"this_property": ["r²SCAN DFPT Γ-point phonons, permittivity and Born charges with their ground state (10 atoms, 100 k-points, further k-points of its own for the field's response): 15 s on 16 vCPUs (AMD EPYC).", "r²SCAN DFPT Raman tensors and χ⁽²⁾ with their ground state (10 atoms, 4×4×4 k-mesh, further k-points of its own for the field's response): 19 s on 16 vCPUs (Intel Xeon).", "Together these used 9.1 vCPU-minutes."]}}